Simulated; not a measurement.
{"title": "A matched pair for the selective deposition of HfO₂: Hf(NO₃)₄, with no inhibitor, on Cu(111) and on TiO₂", "precursor": "Hf(NO₃)₄ [tetrakis(nitrato)hafnium]", "series": ["Selective deposition: each precursor, with no inhibitor, on two surfaces. The first is bare Cu(111), and the second is amorphous TiO₂ with 4.1 OH per nm²", "Selective deposition: Hf(NO₃)₄ [tetrakis(nitrato)hafnium], with no inhibitor, on two surfaces. The first is bare Cu(111), and the second is each member in turn"], "method": "Plane-wave PAW DFT, on periodic slabs. Learned potentials quenched any glass and proposed the poses and paths, and r²SCAN+rVV10 refined the lowest, so it gives the structures, bond lengths and charges. The other functionals' energies are single points on those structures, with hybrids only where the slab has a gap. A lower pose or path may exist, and only a few sorts of first reaction were searched.", "known_errors": "Such calculations failed our test of whether they predict a measured selectivity. A kinetic rule, which we fixed beforehand, turned their energies into a call of growth on one surface, on the other, or with no selectivity. It was right for 22 of 50 published cases (44%), where always saying “no selectivity” is right for 25. Of the 25 selective cases it got 6 and had 3 backwards, and it called 9 of the other 25 selective. Where all the functionals agreed it was right for 19 of 38. On 24 further cases it got 11, as does that same guess. This tests the slabs, the energies and that rule together, and says nothing of any one energy's accuracy. The simpler comparisons of rates that are given here weren't tested themselves, and neither they nor the methods' agreement should be read as a forecast of whether or where a film grows. Each surface is one small, ideal patch, which is taken to stay as it is. A rate is that of the most reactive site that was found, however scarce, so a face with few such sites can seem as reactive as one with many. Steps, grain boundaries, dirt, later reactions, the precursor's decomposition in the gas and the growth of nuclei are left out, so a ratio of first steps' rates isn't a film's selectivity. This method's transition states missed our check against measurements: r²SCAN+rVV10 put 18 of 19, mostly of small molecules on silicon and metals, lower against the gas than experiments do, and was off by 0.38 eV on average (76% of their mean size, or 3.7 decades in a rate at 250 °C), and rev-vdW-DF2 by 0.30 eV (59%). A second check judged r²SCAN+rVV10's mean errors by pass marks that we fixed beforehand. Its measurements are mostly of small molecules, and its desorptions mostly of weakly bound ones, near 200 K. The 55 free-energy barriers to desorption from metals were 22% off, mostly too high, which passes, but is no better than guessing one value for all (rev-vdW-DF2 was 30% off, mostly too low, and misses). Without Au and Ag r²SCAN+rVV10's error is 32%, which would miss. The 31 on bare oxides and graphite were 18% off, which passes (rev-vdW-DF2 was 29% off, and misses). The 20 prefactors of desorption were 1.5 decades off, mostly too high, which only just passes, but is no better than guessing one value for all. The 16 free-energy barriers to a first reaction on metals were 26% off, mostly too low, which misses (rev-vdW-DF2 was 26% off, mostly too low, and misses). The 14 free-energy barriers to a layer's decomposition on metals were 51% off, mostly too high, which misses, and is no better than guessing one value for all (rev-vdW-DF2 was 50% off, and misses). The worst was four times too high, in a perfect layer that left its fragments no free site, and 3 more layers gave no value. The 10 chances that a precursor reacts at a collision were 4.2 decades off, too high in 8, which misses, and is no better than guessing one value for all (rev-vdW-DF2 was 4.0 decades off, too high in 8, and misses). About half of those references are our estimates from the dose that saturates a face, whereas the calculation is for its best site. The 12 chances that H₂ or CH₄ reacts at a collision with a metal were 1.6 decades off, too high in 12, which passes (rev-vdW-DF2 was 1.0 decades off, too high in 10, and passes). The 43 full layers' densities were 27% off, which misses. On metals the outcome was right for 42 of 43 molecules that react on heating, and 18 of 27 that leave whole, which misses. Another 5 of its slowest cases hadn't ended. No rate was checked for a precursor of Mo, Ru or Hf, on a native oxide, or for any precursor on a layer.", "definitions": "Energies are electronic ones, in eV, with no zero-point term. A binding energy, a top and a reaction energy count from the surface and the molecule apart, and are negative where they lie lower. A reaction's top is its highest saddle, or what stands in for one, and its products may lie higher still. Its barrier is that top above the whole molecule's bound state, as it's given. No barrier was searched between that state and the gas or a path's start, so the desorption barrier is taken as the binding's size. A reaction's values are those of the site where its path was followed, and its product may lie lower at another. A table of the fastest reaction's rates takes each method's own fastest at each temperature. A star marks what is bound to the surface, and ·H a molecule or ligand that has taken up a hydrogen.", "rates": {"about": "Rates are by transition-state theory, from each named method's energies on r²SCAN+rVV10's structures, with a value for each temperature. The spread is the range of the methods' logarithms. rev-vdW-DF2 and optB88-vdW are close kin, so their agreement shows little. Gases are ideal, with their translation, rigid rotation, symmetry number and spin. Calculated vibrations are r²SCAN+rVV10's harmonic ones, of the whole molecule and of the surface's light atoms that it engages. A small imaginary one counts as real, and any under 50 cm⁻¹ is raised to that. Every site is taken to cover 0.2 nm², to match the calculated one, to ignore its neighbours and to trap each molecule that strikes it while it's empty. Desorption follows from that by detailed balance. “At once” marks a constant over kT/h, about 10¹³ s⁻¹, where this theory fails and no spread is given. A reaction's rate is how fast an unreacted site is converted for good, if that were its only reaction. A product can fall back until its by-product leaves, or until a further step uses it up, which is assumed to take a second. Only the time that a site spends unreacted is counted, so a rate can exceed that step's. A reaction with no barrier, whose product lies below the bound molecule, is taken straight from the gas, with no wait as that molecule, so its rate is an upper limit. The rate includes the wait for a molecule, so it can't exceed the collisions, and methods that all reach that limit may still differ on the barrier. Tunnelling, other conformers and a weakly bound molecule's free gliding are left out, so the spread isn't the whole error. These are single steps on an ideal face, and not rates of growth.", "celsius": [150, 250, 350], "pressures_Pa": {"precursor": 10}}, "surfaces": {"Cu(111)": {"is": "bare Cu(111)", "work_function_eV": {"r²SCAN+rVV10": 4.93}}, "TiO₂": {"is": "amorphous TiO₂ with 4.1 OH per nm²", "note": "This is one patch of 1.5 nm² of one glass, whose sites differ from each other and from other patches'. It has a hollow about 5 Å deep. In r²SCAN+rVV10 its three water molecules gain 1.35, 1.05 and 0.44 eV in turn, so the last is too weakly bound to stay even in moist air, and the second would probably desorb in a hot, dry reactor.", "slab's_band_edges_from_the_vacuum_eV": {"r²SCAN+rVV10": {"highest_filled": -7.81, "lowest_empty": -4.6}, "HSE06-D3(BJ)": {"highest_filled": -8.55, "lowest_empty": -4.15}}}}, "precursor_on_the_clean_surfaces": {"Cu(111)": {"cell": "0.88 nm², 64 atoms before the gas, 4×4 k-points and 540 eV", "doubts": ["Some of these results are doubtful; see the notes after them."], "whole_molecule": {"held_by": "5 bonds between its O and the face's Cu", "shortest_distances_Å": {"its O to the face's Cu": 1.96}, "its_most_stretched_bond": "N–O, by 22%", "bader_charge_of_the_bound_molecule_e": -1.46, "binding_energy_eV": {"r²SCAN+rVV10": -1.46, "rev-vdW-DF2": -0.7, "optB88-vdW": -1.02, "spread": "0.76 eV (52%)"}, "vibrations": "calculated", "desorption": {"log10_prefactor_per_second_at_250_C": 18.3, "log10_rate_constant_per_second": {"r²SCAN+rVV10": [1.0, 4.4, 6.6], "rev-vdW-DF2": [10.1, 11.7, 12.8], "optB88-vdW": [6.3, 8.6, 10.2], "spread": [9.1, 7.3, 6.2]}}}, "fastest_reaction_by_r²SCAN+rVV10_at_250_C": {"equation": "Hf(NO₃)₄ → HfN₄O₁₂*, with its ring open", "doubts": ["Some of these results are doubtful; see the notes after them."], "sort": "scission of its N–O bond", "bader_charge_of_the_gas's_atoms_at_its_end_e": -1.49, "reaction_energy_eV": {"r²SCAN+rVV10": -3.5, "rev-vdW-DF2": -2.69, "optB88-vdW": -3.04, "spread": "0.81 eV (23%)"}, "vibrations": "calculated", "notes_on_the_results": {"doubts": ["No barrier was found on the path to its product, so its rate is an upper limit.", "Its reaction energy is that of a lower form of the product, to which no way was calculated."]}}, "log10_rate_of_the_fastest_reaction_per_site_per_second": {"r²SCAN+rVV10": [4.1, 4.0, 4.0], "rev-vdW-DF2": [4.1, 4.0, 4.0], "optB88-vdW": [4.1, 4.0, 4.0], "spread": [0.0, 0.0, 0.0]}, "notes_on_the_results": {"doubts": ["The bound molecule has a bond far longer than in the gas (N–O, by 22%), so it's only loosely called whole."]}}, "TiO₂": {"cell": "1.46 nm², 117 atoms before the gas, 1×1 k-points and 540 eV", "whole_molecule": {"held_by": "1 bond between its Hf and the face's O and 2 bonds between its O and the face's Ti", "shortest_distances_Å": {"its Hf to the face's O": 2.1, "its O to the face's Ti": 2.3}, "its_most_stretched_bond": "Hf–O, by 10%", "bader_charge_of_the_bound_molecule_e": -0.09, "binding_energy_eV": {"r²SCAN+rVV10": -1.83, "rev-vdW-DF2": -1.43, "optB88-vdW": -1.72, "HSE06-D3(BJ)": -1.73, "ωB97M-V": -1.85, "spread": "0.42 eV (23%)"}, "vibrations": "calculated", "desorption": {"log10_prefactor_per_second_at_250_C": 20.0, "log10_rate_constant_per_second": {"r²SCAN+rVV10": [-0.2, 3.7, 6.3], "rev-vdW-DF2": [4.5, 7.5, 9.5], "optB88-vdW": [1.0, 4.7, 7.1], "HSE06-D3(BJ)": [1.0, 4.6, 7.1], "ωB97M-V": [-0.5, 3.4, 6.1], "spread": [5.0, 4.1, 3.4]}}}, "fastest_reaction_by_r²SCAN+rVV10_at_250_C": {"equation": "O–H* + Hf(NO₃)₄ → O–Hf(NO₃)₃* + HNO₃", "sort": "exchange of its NO₃ with the face's O–H", "lengths_at_its_top_Å": {"O–H, parting": 0.99, "H–O, forming": 1.78, "Hf–O, forming": 2.14}, "barrier_eV": {"r²SCAN+rVV10": 0.81, "rev-vdW-DF2": 0.71, "optB88-vdW": 0.73, "HSE06-D3(BJ)": 0.74, "ωB97M-V": 0.84, "spread": "0.13 eV (16%)"}, "top_eV": {"r²SCAN+rVV10": -1.02, "rev-vdW-DF2": -0.73, "optB88-vdW": -0.99, "HSE06-D3(BJ)": -0.99, "ωB97M-V": -1.01, "spread": "0.29 eV (28%)"}, "reaction_energy_with_the_by_product_in_the_gas_eV": {"r²SCAN+rVV10": -0.16, "rev-vdW-DF2": -0.09, "optB88-vdW": -0.24, "HSE06-D3(BJ)": -0.27, "ωB97M-V": -0.14, "spread": "0.18 eV (113%)"}, "desorption_barrier_of_the_by_product_eV": {"r²SCAN+rVV10": 0.94, "rev-vdW-DF2": 0.72, "optB88-vdW": 0.82, "HSE06-D3(BJ)": 0.78, "ωB97M-V": 0.9, "spread": "0.22 eV (23%)"}, "vibrations": "calculated", "log10_prefactor_per_second_at_250_C": 13.5}, "log10_rate_of_the_fastest_reaction_per_site_per_second": {"r²SCAN+rVV10": [0.2, 3.5, 3.6], "rev-vdW-DF2": [3.4, 3.1, 2.4], "optB88-vdW": [2.4, 4.0, 3.8], "HSE06-D3(BJ)": [2.7, 4.0, 3.9], "ωB97M-V": [-0.4, 3.2, 3.5], "spread": [3.8, 0.9, 1.5]}, "other_reactions": [{"equation": "Hf(NO₃)₄ → Hf(NO₃)₃* + NO₃*", "doubts": ["Some of these results are doubtful; see the notes after them."], "r²SCAN+rVV10": {"top_eV": -1.08, "reaction_energy_eV": -1.74}, "notes_on_the_results": {"doubts": ["At 250 °C its product mostly falls back.", "Another proposed path, which might be lower, came to nothing in DFT.", "A path with a saddle 0.57 eV lower was passed over, for its poorer product or its other stages.", "Its reaction energy is that of a lower form of the product, to which no way was calculated."]}}]}}, "comparison": {"about": "These are calculated steps on ideal slabs, and no forecast of whether or where a film grows, even where the methods agree. A rule that we built on such steps called 22 of 50 published cases of selective deposition rightly (44%), where always saying “no selectivity” gets 25. What follows comes from the same states as the rates above. The precursor's uptake is how often an empty site gains it for at least a second. Where the bound molecule stays that long, every collision is assumed to count, less any that a calculated saddle before that state turns back. Otherwise it's the collisions times the chance of its likeliest reaction that leaves its central atom there. It has a range where a product can fall back or carry that atom off, or where the whole molecule, if it ignored its neighbours, would fill most sites but leaves within a second, as the further step that uses that state up takes a second or no time. Where r²SCAN+rVV10 has a by-product leave within that second, its calculated exit is the further step, and gives no range.", "log10_of_the_precursor's_uptake_on_Cu(111)_over_that_on_TiO₂": {"r²SCAN+rVV10": [0.0, 0.3, 0.4], "rev-vdW-DF2": [0.6, 1.0, 1.6], "optB88-vdW": [0.0, 0.1, 0.2], "spread": [0.6, 0.9, 1.4]}, "at_250_C": "By r²SCAN+rVV10, on Cu(111) the precursor is taken up by reacting (Hf(NO₃)₄ → HfN₄O₁₂*, with its ring open), at about 10^4 s⁻¹. On Cu(111) DFT didn't search for a barrier on the way to that path's start, so the rate may be too high. On TiO₂ the precursor is taken up by reacting (O–H* + Hf(NO₃)₄ → O–Hf(NO₃)₃* + HNO₃), at about 10^4 s⁻¹. Its calculated uptake is within tenfold on the two by r²SCAN+rVV10 and optB88-vdW, but at least tenfold faster on Cu(111) by rev-vdW-DF2. It's over 1 s⁻¹ on both by all 3 methods."}, "run_times": {"about": "Measured hours of all the calculations that this pair draws on, most of which other records share. A card is a GPU.", "programs": ["dft", "dft", "PET-MAD-S 1.6.0", "dft-python", "simple-dftd3 1.7"], "r²SCAN+rVV10": {"core_hours": 483.46}, "rev-vdW-DF2": {"core_hours": 22.65}, "optB88-vdW": {"core_hours": 16.23}, "HSE06-D3(BJ)": {"core_hours": 48.26, "card_hours": 0.01}, "ωB97M-V": {"core_hours": 213.24, "card_hours": 0.02}, "searches, and other runs": {"core_hours": 292.87, "card_hours": 0.12}}}